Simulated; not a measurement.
{"formula": "Ca2SeS", "space_group": "P4/mmm", "property": "band gap under pressure", "method": {"name": "r²SCAN, from cells of slightly less and more volume with the shape and atoms relaxed, at 0 K", "program": "dft", "known_error": "In our tests of r²SCAN on nine mostly stiff crystals without moments, the gap's dE/d ln V was on average 1.0 eV from the measured one and its dE/dP 7 meV per GPa, though a soft crystal's error per GPa can be many times that."}, "notes": ["The remaining notes are on the crystal's structure and ground state.", "The gap in r²SCAN is typically 20 to 30% too narrow, by our tests."], "caution": "The crystal's structure or ground state is in some doubt; see the notes after the results.", "values": {"gap_slope_with_pressure_meV_per_GPa": -41.3, "gap_slope_with_log_volume_eV": 2.32, "least_direct_gap_slope_with_log_volume_eV": 2.32, "hydrostatic_bulk_modulus_GPa": 56.2}, "structure": {"cell": {"a": 4.115, "c": 5.819}, "sites": [["Ca", "1a", 0, 0, 0], ["Ca", "1d", 0.5, 0.5, 0.5], ["Se", "1b", 0, 0, 0.5], ["S", "1c", 0.5, 0.5, 0]], "relaxed_in": "r²SCAN", "starting_structure": "a calculated one from the Alexandria database"}, "ground_state": {"method": "r²SCAN", "program": "dft", "energy_above_hull_meV_per_atom": 16, "band_gap_eV": 2.64, "magnetic_order": "none"}, "notes_on_the_results": {"notes": ["With 2% less and more volume (steps of 0.02 in ln V), and the shape and atoms relaxed, the pressure changes by +1.17 and −1.08 GPa, which is a bulk modulus of 56.2 GPa. Each 1% of volume changes a by 0.33% and c by 0.34%.", "The r²SCAN gap changes by −48 meV when squeezed and by +45 meV when stretched, so dE/d ln V is 2.32 eV and dE/dP is −41.3 meV per GPa.", "The gap stays direct, so the least direct gap has nearly the same slope.", "The remaining notes are on the crystal's structure and ground state.", "Another structure of this formula, one from Alexandria in space group R-3m, lies 9 meV per atom below the crystal."]}, "run_times": {"this_property": ["r²SCAN relaxation in a fixed cell, 5 runs (4 atoms, 392 k-points, 1 step): 6 to 10 s each on 4 vCPUs (Intel Xeon), summing to 38 s.", "r²SCAN single point with band energies, 3 runs (4 atoms, 96 k-points, bands at 64 k-points): 5 to 8 s each on 4 vCPUs (Intel Xeon), summing to 18 s.", "Together these used 3.7 vCPU-minutes."]}}